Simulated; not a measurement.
{"material": "Cmcm ZrSi₂(010) on Fm-3m ThGe(100)", "family": "joints between two conductors", "design": {"substrate": "ThGe", "film": "ZrSi2", "fit": 1}, "method": "One abrupt interface between two stoichiometric slabs in vacuum, at 0 K, with the film strained to the substrate. Indices are on the axes of each space group's standard setting. Each crystal was relaxed beforehand in r²SCAN+rVV10 in VASP. The learned potential PET-MAD ranked its faces and endings, and with D3 chose the arrangement, and but for magnetic metals and some other magnets set the film's thinning and inner displacements and each slab's far face, which DFT holds as they are. r²SCAN+rVV10 in our DFT code (PAW, 480 eV, dipole correction) relaxed up to 6 Å on each side of the interface, and the same atoms of each slab alone, for up to three pairs of endings. The values are those of the pair with the highest work of separation less the cost of its two cuts, which is the potential's less what the bare slabs gain in DFT.", "check_against_measurements": {"summary": "The works were compared with published values for 30 pairs. The 6 pairs of solid elements, whose values rest on estimated surface energies, were 0.27 J/m² off (root mean square), but the 24 of a metal on a carbide, nitride or boride, mostly measured as liquid drops and then raised by 28% (the median by which the solid metals' calculated surface energies exceed their liquids' measured surface tensions), were 1.3 J/m² too high on average, and their differences hardly beat predicting none (1.15 against 1.26 J/m²). The work functions of 41 faces, nearly all of elements, were 0.31 eV off, and 0.11 eV too low on average. Works between other compounds, and the distance, are unchecked. About a fifth of the library was added after this comparison: most of its magnets, ordered alloys and semimetals, every crystal of over 24 atoms, and those with Pr, Nd or a noble gas.", "properties": {"work of separation": {"bar": "missed, with an error in a change of 1.18 J/m², against a bar of 0.45 and 1.44 for predicting no change", "least_change_taken_as_resolved": "1.45 J/m²"}, "contact potential": {"bar": "missed, with an error in a change of 0.41 eV, against a bar of 0.30 and 0.82 for predicting no change", "least_change_taken_as_resolved": "0.45 eV"}}}, "warnings": ["Nothing tests how far the two crystals would react in time, or whether this interface could be grown. Other faces, endings or oxygen contents can give very different values."], "substrate": {"formula": "ThGe", "space_group": "Fm-3m", "lattice_lengths_A": [6.074, 6.074, 6.074], "face": "(100)", "cells_in_the_ending": 1, "outer_planes_before_relaxing": "ThGe, ThGe at 3.0 Å", "on_the_relaxed_bare_face": "each element's outermost atom lies at a depth of 0.0 Å for Ge and 0.1 Å for Th", "bare_work_function_eV": 3.84}, "film": {"formula": "ZrSi2", "space_group": "Cmcm", "lattice_lengths_A": [3.682, 14.811, 3.664], "face": "(010)", "cells_in_the_ending": 1, "outer_planes_before_relaxing": "Si₂, Zr at 2.1 Å, Si at 2.9 Å", "on_the_relaxed_bare_face": "each element's outermost atom lies at a depth of 0.0 Å for Si and 1.9 Å for Zr", "note": "The lattice lengths are the unstrained crystal's, and the bare levels the strained film's.", "bare_work_function_eV": 5.1}, "fit": "5 cells of ZrSi₂(010) on 4 of ThGe(100), with [201] along [011], in 73.8 Å² and 92 atoms; the film is strained by +4.9% and +4.3% in the plane and −2.9% along its normal", "values": {"work_of_separation_J_per_m2": 2.47, "shortest_distance_across_A": 2.54, "contact_potential_eV": 1.26}, "standard_errors": {"work_of_separation_J_per_m2": 0.09, "contact_potential_eV": 0.47, "shortest_distance_across_A": 0.04}, "definitions": {"work_of_separation_J_per_m2": "The energy to part the interface into two relaxed slabs, with the film still strained.", "shortest_distance_across_A": "The shortest distance between an atom of the substrate and one of the film.", "contact_potential_eV": "The film's work function less the substrate's, on the bare faces that join.", "standard_errors": "Rough allowances for tied endings, a field in a slab, charge in r²SCAN's bands or a semimetal's gap on the k-mesh. They aren't statistical, and leave out the method's own error."}, "search": ["the learned potential PET-MAD, with D3's dispersion, relaxed 30 placings of 3 pairs of endings, and has a work of separation of 2.58 J/m² for this one", "ThGe ends, before relaxing and in one cell of its face, in ThGe, ThGe at 3.0 Å", "ZrSi₂ ends, before relaxing and in one cell of its face, in Si₂, Zr at 2.1 Å, Si at 2.9 Å"], "other_endings": ["in the same DFT with ZrSi₂ ending in Si, Zr at 0.8 Å, Si₂ at 2.9 Å, which ranks 0.07 J/m² behind: contact potential +0.32 eV and work of separation 2.30 J/m², with a bare work function of 4.16 eV for ZrSi₂ and Si–Ge nearest across (its joined cell's furthest atom, of Si, moved 0.69 Å)", "in the same DFT with ZrSi₂ ending in Zr, Si at 0.8 Å, Si at 2.3 Å, which ranks 0.18 J/m² behind: contact potential −0.39 eV and work of separation 2.34 J/m², with a bare work function of 3.44 eV for ZrSi₂ and Si–Ge nearest across (its joined cell's furthest atom, of Ge, moved 0.94 Å)", "another pair of endings ties with the first, in this ranking or in the potential's alone, so its values could have come first"], "bonding": "shortest distance across 2.54 Å (Si–Ge, the film's atom first); contacts within 1.17 times their covalent radii and 0.7 Å of both atoms' shortest: Si–Ge 9.5 per nm² at 2.54–2.70 Å, Si–Th 13.6 per nm² at 2.82–3.08 Å", "structure": {"cell_A": [[8.59, 0.0, 0.0], [0.0, 8.59, 0.0], [0.0, 0.0, 38.4]], "symbols": "Th Ge Th Ge Th Ge Th Ge Th Ge Th Ge Th Ge Th Ge Th Ge Th Ge Th Ge Th Ge Th Ge Th Ge Th Ge Th Ge Zr Si Si Zr Si Si Zr Si Si Zr Si Si Zr Si Si Zr Si Si Zr Si Si Zr Si Si Zr Si Si Zr Si Si Zr Si Si Zr Si Si Zr Si Si Zr Si Si Zr Si Si Zr Si Si Zr Si Si Zr Si Si Zr Si Si Zr Si Si", "substrate_atoms": 32, "positions_from_the_learned_potential_A": [[2.15, 2.15, 7.61], [0.01, 8.59, 7.44], [0.0, 0.0, 10.56], [2.15, 2.15, 10.54], [2.16, 2.14, 13.52], [8.58, 0.01, 13.66], [0.01, 0.04, 16.75], [2.21, 2.15, 16.66], [2.15, 6.44, 7.61], [0.01, 4.29, 7.44], [0.0, 4.3, 10.56], [2.15, 6.45, 10.54], [2.14, 6.45, 13.52], [0.0, 4.3, 13.53], [0.04, 4.28, 16.44], [2.13, 6.46, 16.68], [6.45, 2.15, 7.61], [4.3, 8.59, 7.44], [4.3, 0.0, 10.56], [6.44, 2.15, 10.54], [6.45, 2.16, 13.53], [4.31, 8.59, 13.54], [4.3, 8.57, 16.45], [6.42, 2.19, 16.71], [6.45, 6.44, 7.61], [4.3, 4.29, 7.44], [4.3, 4.3, 10.56], [6.44, 6.45, 10.54], [6.45, 6.44, 13.53], [4.3, 4.31, 13.53], [4.29, 4.34, 16.48], [6.48, 6.43, 16.74], [0.92, 2.65, 30.96], [0.06, 0.07, 30.69], [7.8, 1.79, 29.01], [1.78, 0.93, 28.18], [0.06, 0.07, 26.1], [0.93, 2.65, 26.11], [7.8, 1.79, 24.01], [1.79, 0.93, 23.26], [6.08, 0.9, 21.77], [0.04, 0.06, 20.76], [6.58, 7.79, 18.86], [7.73, 2.06, 18.86], [6.08, 0.93, 30.96], [5.22, 6.94, 30.69], [4.36, 0.07, 29.01], [6.94, 7.8, 28.18], [5.22, 6.94, 26.1], [6.08, 0.93, 26.11], [4.36, 0.07, 24.01], [6.94, 7.8, 23.26], [2.64, 7.84, 21.76], [5.26, 6.86, 21.09], [3.51, 6.14, 18.89], [4.3, 8.58, 19.29], [2.64, 7.8, 30.96], [1.78, 5.23, 30.69], [0.93, 6.94, 29.01], [3.5, 6.08, 28.18], [1.78, 5.22, 26.1], [2.65, 7.8, 26.11], [0.93, 6.94, 24.01], [3.5, 6.08, 23.26], [7.84, 6.1, 21.76], [1.86, 5.26, 21.07], [0.12, 4.33, 19.27], [0.92, 6.61, 18.86], [7.8, 6.08, 30.96], [6.93, 3.51, 30.69], [6.08, 5.22, 29.01], [0.06, 4.37, 28.18], [6.94, 3.5, 26.1], [7.8, 6.08, 26.11], [6.08, 5.22, 24.01], [0.07, 4.37, 23.26], [4.36, 4.36, 21.79], [6.87, 3.49, 21.05], [5.21, 2.74, 18.9], [5.96, 5.21, 18.93], [4.36, 4.37, 30.96], [3.5, 1.79, 30.69], [2.64, 3.5, 29.01], [5.22, 2.65, 28.18], [3.5, 1.79, 26.1], [4.36, 4.36, 26.11], [2.64, 3.51, 24.01], [5.22, 2.65, 23.26], [0.89, 2.63, 21.76], [3.47, 1.88, 21.04], [2.04, 0.97, 18.86], [2.54, 3.52, 18.88]], "relaxed_positions_A": [[2.15, 2.15, 7.61], [0.01, 8.59, 7.44], [0.0, 0.0, 10.56], [2.15, 2.15, 10.54], [2.13, 2.15, 13.57], [8.57, 0.01, 13.63], [0.01, 0.04, 16.77], [2.2, 2.16, 16.58], [2.15, 6.44, 7.61], [0.01, 4.29, 7.44], [0.0, 4.3, 10.56], [2.15, 6.45, 10.54], [2.14, 6.46, 13.57], [-0.02, 4.31, 13.53], [0.02, 4.26, 16.47], [2.09, 6.44, 16.6], [6.45, 2.15, 7.61], [4.3, 8.59, 7.44], [4.3, 0.0, 10.56], [6.44, 2.15, 10.54], [6.43, 2.15, 13.59], [4.29, 8.6, 13.53], [4.25, 8.55, 16.48], [6.37, 2.17, 16.67], [6.45, 6.44, 7.61], [4.3, 4.29, 7.44], [4.3, 4.3, 10.56], [6.44, 6.45, 10.54], [6.43, 6.45, 13.58], [4.29, 4.3, 13.53], [4.28, 4.34, 16.54], [6.46, 6.42, 16.73], [0.97, 2.65, 31.02], [0.11, 0.07, 30.75], [7.85, 1.79, 29.06], [1.83, 0.93, 28.24], [0.11, 0.07, 26.15], [0.98, 2.65, 26.16], [7.85, 1.79, 24.07], [1.84, 0.93, 23.32], [6.14, 0.92, 21.79], [0.08, 0.06, 20.77], [6.53, 7.84, 18.85], [7.75, 2.12, 18.85], [6.13, 0.93, 31.02], [5.27, 6.94, 30.75], [4.41, 0.07, 29.06], [6.99, 7.8, 28.24], [5.27, 6.94, 26.15], [6.13, 0.93, 26.16], [4.41, 0.07, 24.07], [6.99, 7.8, 23.32], [2.67, 7.83, 21.78], [5.29, 6.9, 21.18], [3.48, 6.13, 18.92], [4.25, 8.48, 19.3], [2.69, 7.8, 31.02], [1.83, 5.23, 30.75], [0.98, 6.94, 29.06], [3.55, 6.08, 28.24], [1.83, 5.22, 26.15], [2.7, 7.8, 26.16], [0.98, 6.94, 24.07], [3.56, 6.08, 23.32], [7.88, 6.1, 21.78], [1.89, 5.24, 21.15], [0.24, 4.28, 19.29], [0.89, 6.54, 18.83], [7.85, 6.08, 31.02], [6.98, 3.51, 30.75], [6.13, 5.22, 29.06], [0.12, 4.37, 28.24], [6.99, 3.51, 26.15], [7.85, 6.08, 26.16], [6.13, 5.23, 24.07], [0.12, 4.37, 23.32], [4.41, 4.36, 21.8], [6.96, 3.51, 21.11], [5.27, 2.82, 18.96], [5.89, 5.27, 18.98], [4.41, 4.37, 31.02], [3.55, 1.79, 30.75], [2.69, 3.5, 29.06], [5.27, 2.65, 28.24], [3.55, 1.79, 26.15], [4.41, 4.37, 26.16], [2.69, 3.51, 24.07], [5.27, 2.65, 23.32], [0.96, 2.63, 21.78], [3.55, 1.84, 21.09], [2.1, 0.97, 18.84], [2.6, 3.47, 18.91]], "largest_force_eV_per_A": 0.061}, "run_times": ["structure search with the learned potential PET-MAD and D3 (92 atoms): 186 s on 16 vCPUs (AMD EPYC).", "r²SCAN+rVV10 relaxation of a slab in our DFT code, 7 runs (32 to 92 atoms): 34 to 288 s each on 16 vCPUs (Intel Xeon).", "r²SCAN+rVV10 single point of a slab in our DFT code, 7 runs (32 to 92 atoms): 15 to 210 s each on 16 vCPUs (Intel Xeon)."]}